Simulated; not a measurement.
{"formula": "Ba2Pd4AuSb3", "space_group": "P-4m2", "property": "plasma frequency and Fermi velocity", "method": {"name": "r²SCAN", "program": "The DFT code and BoltzTraP2 26.3.1", "known_error": "In our tests on 28 metals, its plasma frequencies missed the measured ones by 13% in the median and were mostly too high, most of all in the magnets Fe and FeSn, at 1.7 and 2.6 times the measured."}, "notes": ["BoltzTraP2 interpolated the bands from 228 irreducible k-points. The sums over the Fermi surface are at 300 K, without spin–orbit coupling. The plasma frequency is Drude's, unscreened. All electrons are taken to have one mean free path λ, which isn't calculated. Correlations that make electrons heavier are left out."], "structure": {"cell": {"a": 4.751, "c": 10.622}, "sites": [["Ba", "2g", 0, 0.5, 0.2539], ["Pd", "1a", 0, 0, 0], ["Pd", "1b", 0.5, 0.5, 0], ["Pd", "2g", 0, 0.5, 0.6247], ["Au", "1c", 0.5, 0.5, 0.5], ["Sb", "1d", 0, 0, 0.5], ["Sb", "2g", 0, 0.5, 0.877]], "relaxed_in": "r²SCAN", "starting_structure": "a calculated one from the Alexandria database"}, "values": {"plasma_frequency_eV": 4.0, "rms_fermi_velocity_1e5_m_per_s": 5.59, "resistivity_times_mean_free_path_1e-16_ohm_m2": 18.1, "lowest_plasma_frequency_eV": 2.99, "highest_plasma_frequency_eV": 4.41, "resistivity_times_mean_free_path_along_best_axis_1e-16_ohm_m2": 14.7, "resistivity_times_mean_free_path_along_worst_axis_1e-16_ohm_m2": 33.6}, "ground_state": {"method": "r²SCAN", "program": "dft", "energy_above_hull_meV_per_atom": 15, "magnetic_order": "none"}, "notes_on_the_results": {"notes": ["The plasma frequency is 4.41 eV in the ab plane and 2.99 along c, with a root mean square of 4.00. On their own k-mesh, these sums have 0.47 states per eV and atom at the Fermi level.", "The resistivity times λ is 14.7 × 10⁻¹⁶ Ω m² in the ab plane and 33.6 along c, with a harmonic mean of 18.1."]}, "run_times": {"this_property": ["r²SCAN single point with band energies (10 atoms, 192 k-points, bands at 40 k-points): 34 s on 4 vCPUs (AMD EPYC).", "r²SCAN single point with band energies, 4 runs (10 atoms, 192 k-points): from 14 s (bands at 105 k-points) to 34 s (bands at 320 k-points) on 16 vCPUs (AMD EPYC), summing to 1.8 min.", "BoltzTraP2, band interpolation and Boltzmann transport, 3 runs (10 atoms, 6 bands): from 3 s (228 irreducible k-points) to 4 s (105 irreducible k-points) on 4 vCPUs (Intel Xeon), summing to 11 s.", "Together these used 32 vCPU-minutes."]}}